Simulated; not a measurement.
{"formula": "Sr2AlSiP", "space_group": "P2_1/m", "property": "band gap under pressure", "method": {"name": "r²SCAN+rVV10, from cells of slightly less and more volume with the shape and atoms relaxed, at 0 K", "program": "dft", "known_error": "In our tests of r²SCAN on nine mostly stiff crystals without moments, the gap's dE/d ln V was on average 1.0 eV from the measured one and its dE/dP 7 meV per GPa, though a soft crystal's error per GPa can be many times that."}, "caution": "Some of these results are doubtful; see the notes after them.", "structure": {"cell": {"a": 7.519, "b": 4.224, "c": 9.289, "beta": 107.19}, "sites": [["Sr", "2e", 0.1755, 0.25, 0.401], ["Sr", "2e", 0.2292, 0.25, 0.9617], ["Al", "2e", 0.507, 0.25, 0.7311], ["Si", "2e", 0.6772, 0.25, 0.3025], ["P", "2e", 0.8231, 0.25, 0.8237]], "relaxed_in": "r²SCAN+rVV10", "starting_structure": "a calculated one from the Alexandria database"}, "values": {"gap_slope_with_pressure_meV_per_GPa": -19.5, "gap_slope_with_log_volume_eV": 0.75, "least_direct_gap_slope_with_log_volume_eV": 2.13, "hydrostatic_bulk_modulus_GPa": 38.6}, "ground_state": {"method": "r²SCAN+rVV10", "program": "dft", "energy_above_hull_meV_per_atom": 78, "band_gap_eV": 0.42, "magnetic_order": "none"}, "notes_on_the_results": {"notes": ["With 2% less and more volume (steps of 0.02 in ln V), and the shape and atoms relaxed, the pressure changes by +0.79 and −0.75 GPa, which is a bulk modulus of 38.6 GPa. Each 1% of volume changes a by 0.36%, b by 0.19% and c by 0.51%, and the angles too.", "The r²SCAN+rVV10 gap changes by −15 meV when squeezed and by +15 meV when stretched, so dE/d ln V is 0.75 eV and dE/dP is −19.5 meV per GPa.", "The least direct gap changes by −44 meV when squeezed and by +41 meV when stretched, so its dE/d ln V is 2.13 eV and its dE/dP is −55.2 meV per GPa.", "A slope of under 1 eV in the volume is within the method's error, so even its sign is unsure.", "The remaining notes are on the crystal's structure and ground state.", "In r²SCAN+rVV10, a gap as narrow as this crystal's is often half the real one, or less."]}, "run_times": {"this_property": ["r²SCAN+rVV10 relaxation in a fixed cell, 9 runs (10 atoms, 144 k-points): from 10 s (3 steps) to 16 s (5 steps) on 16 vCPUs (AMD EPYC), summing to 1.9 min.", "r²SCAN+rVV10 single point with band energies, 3 runs (10 atoms): from 7 s (80 k-points, bands at 49 k-points) to 9 s (90 k-points, bands at 63 k-points) on 16 vCPUs (AMD EPYC), summing to 24 s.", "Together these used 37 vCPU-minutes."]}}